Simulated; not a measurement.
{"formula": "TbTaO4", "space_group": "C2/c", "property": "point defect", "of": {"defect": "W on Ta's site"}, "method": {"name": "HSE06 supercell at one k-point, with the atoms held where r²SCAN left them after a search in PBEsol, and corrected for its size", "program": "VASP 6.6.1, with our DFT code for the band gap and the permittivities, and pydefect 0.10.1 for the correction"}, "notes": ["Charges from +1 to −3 were calculated, in a supercell of 60 atoms whose images lie 9.9 Å apart. There, at one mean-value k-point, away from Γ, VASP relaxed 19 defect structures with PBEsol, and then, with r²SCAN, the best at each charge that the defect held. A relaxation stops, often at its first step in the second functional, once it is predicted to gain under 4 meV more in the first or 8 meV in the second, and that gain is counted. One that runs out of steps may have up to 50 meV left. The size correction (after Kumagai and Oba) uses a static permittivity of 13 to 30 by axis.", "Each charge's spin was chosen at a k-point that splits degenerate levels, and in PBEsol unless another came close there, so a higher one may be the true one. Only the nearest neighbours are listed, so longer bonds may be left out.", "Spin–orbit coupling is left out, though it is strong in the 5d shell of W, so any level or spin that involves that shell is less sure.", "The remaining notes are on the crystal's structure and ground state.", "Tb is calculated as trivalent, with its 4f electrons held in the core, so their moment and levels are left out. Its PAW file is pslibrary's, regenerated with an added f projector that was set by agreement with VASP.", "Tb's filled 4f level can really lie above the anions' bands, and narrow the gap greatly.", "The gap in r²SCAN is usually too narrow, unless a real 4f level lies inside it.", "The ground state's values with spin–orbit coupling are our DFT code's without it, plus the changes that VASP finds in r²SCAN, since our DFT code can't add it with our PAW files that hold 4f electrons in the core."], "caution": "Some of these results are doubtful; see the notes after them.", "values": {"host_band_gap_eV": 5.71, "stable_charges": [1, 0, -1, -3], "further_charges_may_be_stable": true, "transition_levels": [{"charges": "+1/0", "above_valence_band_eV": 3.74, "below_conduction_band_eV": 1.97}, {"charges": "0/-1", "above_valence_band_eV": 4.52, "below_conduction_band_eV": 1.18}, {"charges": "-1/-3", "above_valence_band_eV": 5.53, "below_conduction_band_eV": 0.18}]}, "structure": {"cell": {"a": 7.01, "b": 10.995, "c": 5.07, "beta": 130.61}, "sites": [["Tb", "4e", 0, 0.1313, 0.25], ["Ta", "4e", 0, 0.6017, 0.25], ["O", "8f", 0.1564, 0.2905, 0.6602], ["O", "8f", 0.2421, 0.4686, 0.21]], "relaxed_in": "r²SCAN", "starting_structure": "a calculated one from the Materials Project"}, "ground_state": {"method": "r²SCAN", "program": "our DFT code", "energy_above_hull_meV_per_atom": 0, "magnetic_order_without_4f_moments": "none"}, "notes_on_the_results": {"notes": ["VASP then ran HSE06 on five of the defect's structures and on the perfect cell, with the atoms held. Those are the states that were stable in r²SCAN or might become so, with any other spin that lay lowest in PBEsol but that neither of the two could hold, and the hybrid hasn't tested any other charge. The valence-band top is the perfect cell's highest level, moved by r²SCAN's step from its k-point to the true top, and the gap of 5.7 eV is HSE06's by our DFT code. These values leave out spin–orbit coupling, which narrows the ground state's gap by 0.04 eV. The 4f electrons of Tb are held in the core, so any band edge, level or trapping that they would bring is left out.", "As the Fermi level rises through the gap, the defect's charge goes from +1 to 0, then −1, then −3. (+1/0) lies 3.74 eV above the valence-band top and 1.97 eV below the conduction-band bottom. (0/−1) lies 4.52 eV above the valence-band top and 1.18 eV below the conduction-band bottom. (−1/−3) lies 5.53 eV above the valence-band top and 0.18 eV below the conduction-band bottom. It takes more than one electron at once, but there the charge −2 lies 0.06 eV higher, so near that a negative U isn't shown.", "Counting from the valence-band top, the study from r²SCAN's energies, in the same gap, has (+1/0) at 3.90 eV; (0/−1) at 4.60 eV; (−1/−3) at 5.43 eV.", "At a charge of +1, it has 4 O at 1.79 to 1.87 Å, where Ta had 4 O at 1.86 to 1.94 Å. At a charge of 0, with one unpaired electron and 86% of the atoms' spin on one W, it has 4 O at 1.86 to 1.92 Å, where Ta had 4 O at 1.86 to 1.94 Å. At a charge of −1, with two unpaired electrons and 87% of the atoms' spin on one W, it has 6 O at 1.94 to 2.33 Å, where Ta had 6 O at 1.86 to 2.35 Å. At a charge of −3, it has 5 O at 1.92 to 2.26 Å, where Ta had 5 O at 1.86 to 2.35 Å, and lies 0.4 Å off the site.", "Where W has a partly filled d or f shell, its levels are less sure, since its structures and spins come from semilocal functionals, and a hybrid too can misplace such a shell. That near the conduction-band bottom, and at so high a charge, (−1/−3) may not lie in the gap at all, given the error of the correction for the cell's size.", "In the study in r²SCAN, the last electron at a charge of −3 is bound hardly more deeply, if at all, than one that traps itself in the perfect crystal, which gains 0.62 eV with its self-interaction avoided. So it may belong or pass to the host, and that charge may not be stable. In such a compound of Ta, HSE06's gap may be too wide as well as too narrow, and the levels' depths err with it.", "Another form of this crystal is 4 meV per atom lower, so this one may be unstable to a distortion that this supercell can't hold."], "on_the_method": {"known_error": "Twenty donors' levels were 0.13 eV from measured ones on average, but the eight deeper than 0.1 eV were 0.3 off and the worst 1.2."}}, "run_times": {"this_property": ["Our DFT code, r²SCAN single point (12 atoms, 75 k-points): 6 s on 4 vCPUs (AMD EPYC).", "Our DFT code, HSE06 single point with band energies (12 atoms, 45 k-points, bands at 5 k-points): 50 s on 16 vCPUs (AMD EPYC).", "Our DFT code, r²SCAN single point with band energies (12 atoms, 128 k-points, bands at 4 k-points): 6 s on 4 vCPUs (AMD EPYC).", "Our DFT code, r²SCAN DFPT Γ-point phonons, permittivity and Born charges with their ground state (12 atoms, 75 k-points, 144-point k-mesh for the field's response in a reduced basis, 672-point k-mesh for the sum of the electric susceptibility): 3.7 min on 16 vCPUs (AMD EPYC).", "pydefect, finite-size charge corrections, 25 runs: 2 s each on 4 vCPUs, summing to 50 s.", "Its runs, timed or not, include those on the perfect crystal, and the semilocal search for the defect's structures."]}}